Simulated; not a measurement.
{"formula": "Ni3V2O8", "space_group": "Cmce", "property": "core-level binding energy in X-ray photoemission", "of": {"line": "O 1s"}, "method": {"name": "r²SCAN+U (U = 2.4 eV on Ni and 1 eV on V) without the valence electrons' spin–orbit coupling, with a core electron taken out of one atom in a supercell of 104 atoms, and the valence electrons relaxed (ΔSCF)", "program": "dft", "known_error": "We have set no line with a U against a measurement. Without one, r²SCAN's own energies in crystals with a gap were usually too high, by up to 1.3 eV for a 1s line and 3.8 for others."}, "notes": ["The spins were started in the crystal's ferrimagnetic order.", "Counted from the valence band's top, an energy tells as much of that top as of the atom's charge, and a spectrum that is counted from the Fermi level would lie higher.", "The sites of O are numbered as the structure lists them, and a value without a site is the mean over its atoms.", "The energies are the calculation's own, with no measured line to set their scale. In the supercell, the DFT code's search for a lower state of the electrons was off. Satellites, vibrations and surfaces are left out.", "The remaining notes are on the crystal's structure and ground state.", "In our tests on oxides of divalent Mn or Ni, the gap in r²SCAN with a U was mostly too narrow, by up to 1.8 eV.", "r²SCAN+U can choose the wrong magnetic order, or give one to a crystal that really has none."], "caution": "The crystal's structure or ground state is in some doubt; see the notes after the results.", "structure": {"cell": {"a": 5.92, "b": 11.402, "c": 8.238}, "sites": [["Ni", "4a", 0, 0, 0], ["Ni", "8e", 0.25, 0.1304, 0.25], ["V", "8f", 0, 0.124, 0.6188], ["O", "8f", 0, -0.0004, 0.2459], ["O", "8f", 0, 0.2489, 0.2298], ["O", "16g", 0.2338, 0.1187, 0.4992]], "relaxed_in": "r²SCAN+U (U = 2.4 eV on Ni and 1 eV on V)", "starting_structure": "a measured one from the Crystallography Open Database"}, "values": {"binding_energy_from_the_valence_band_top_eV": 528.41, "binding_energy_from_the_valence_band_top_by_site_eV": {"O1": 528.57, "O2": 528.37, "O3": 528.35}, "counted_from": "the valence band's top"}, "ground_state": {"method": "r²SCAN+U", "program": "dft", "energy_above_hull_meV_per_atom": 0, "magnetic_order": "ferrimagnetic", "kind_of_order_is_decided_in_this_method": false}, "notes_on_the_results": {"notes": ["The same calculation in plain r²SCAN gives a mean of 528.79 eV.", "The hole leaves the supercell charged. The DFT code adds 0.38 eV for its periodic images, with the electrons' permittivity of 5.1 to 5.2 that it gives in PBEsol+U.", "The remaining notes are on the crystal's structure and ground state.", "The magnetic order is undecided, since the lowest states are too close to rank with confidence.", "The gap depends on the order: in r²SCAN+U and on the same k-points, another state, with opposed spins and no net moment, has a gap that is 0.07 eV wider."]}, "run_times": {"this_property": ["r²SCAN+U single point (26 atoms, 16 k-points, spin-polarised): 32 s on 4 vCPUs (AMD EPYC).", "PBEsol+U DFPT permittivity and Born charges with their ground state (26 atoms, 72 k-points, 288-point k-mesh for the field's response in a reduced basis, spin-polarised): 6.8 min on 32 vCPUs (AMD EPYC).", "pydefect, image-charge correction: 2 s on 4 vCPUs (AMD EPYC).", "r²SCAN+U ΔSCF core-level binding energy from a ground state and a core-hole run, 3 runs (104 atoms, 4 k-points, spin-polarised): 3.8 to 4.7 min each on 16 vCPUs (AMD EPYC), summing to 13 min.", "r²SCAN single point (26 atoms, 16 k-points, spin-polarised): 33 s on 4 vCPUs (AMD EPYC).", "r²SCAN ΔSCF core-level binding energy from a ground state and a core-hole run, 3 runs (104 atoms, 4 k-points, spin-polarised): 3.8 to 4.4 min each on 16 vCPUs (AMD EPYC), summing to 12 min.", "Together these used 11 vCPU-hours."]}}